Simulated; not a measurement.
{"formula": "LaFe4Si4", "space_group": "I4/m", "property": "magnetic moments under pressure", "method": {"name": "r²SCAN, from cells of slightly less and more volume with the shape and atoms relaxed, at 0 K", "program": "dft", "known_error": "In our tests of r²SCAN on three strongly magnetic metals, the net moment's fall with pressure was within 12% of the measured one in two of them, but three times too small in YFe₂, and in 29 crystals whose d ln m/d ln V was 1 or more, another meta-GGA found no magnetic order in half, and typically differed by a factor of two in the rest."}, "notes": ["The remaining notes are on the crystal's structure and ground state.", "r²SCAN puts the magnetic metals Cr, Fe and Co too low in energy beside many of their compounds, so one that has been made can seem unstable, most of all where that element is among its competing phases.", "r²SCAN can give a metal moments that are too large, or that the real one lacks, and can choose the wrong order."], "structure": {"cell": {"a": 7.967, "c": 4.252}, "sites": [["La", "2a", 0, 0, 0], ["Fe", "8h", 0.1098, 0.3972, 0], ["Si", "8h", 0.2131, 0.6662, 0]], "relaxed_in": "r²SCAN", "starting_structure": "a calculated one from the Alexandria database"}, "values": {"log_moment_slope_with_log_volume": 1.53, "hydrostatic_bulk_modulus_GPa": 116}, "ground_state": {"method": "r²SCAN", "program": "dft", "energy_above_hull_meV_per_atom": 63, "magnetic_order": "antiferromagnetic"}, "notes_on_the_results": {"notes": ["With 2% less and more volume (steps of 0.02 in ln V), and the shape and atoms relaxed, in the same magnetic order, the pressure changes by +2.42 and −2.21 GPa, which is a bulk modulus of 116 GPa. Each 1% of volume changes a by 0.30% and c by 0.39%.", "The integral of the spin density's size, which is 1.11 μB per atom, changes by −3.13% when squeezed and by +2.99% when stretched, so d ln m/d ln V is 1.53."]}, "run_times": {"this_property": ["r²SCAN relaxation in a fixed cell, 7 runs (18 atoms, 350 k-points, spin-polarised): from 22 s (2 steps) to 42 s (4 steps) on 16 vCPUs (AMD EPYC), summing to 3.5 min."]}}